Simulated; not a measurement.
{"formula": "CsCuUSe3", "space_group": "Cmcm", "property": "Bader charges", "method": {"name": "r²SCAN+rVV10, with Bader's analysis of the density", "program": "our DFT code", "known_error": "In our tests on over 100 crystals, our DFT code's and VASP's mean charges of an element differed by 0.01 e in the median, and by about 0.3 e at most, in perchlorates, where our DFT code's match a calculation with all the electrons."}, "notes": ["A Bader charge is not an oxidation state: in a salt it's usually smaller, and in an alloy it also counts how the atoms share the space.", "Our own script averages the atoms' charges, and gives any maximum of the density on a bond between two like atoms of a non-metal or metalloid to those atoms.", "The values leave out spin–orbit coupling.", "The remaining notes are on the crystal's structure and ground state.", "A partly filled 5f shell has several states in r²SCAN, and a calculation can end in one that is up to 0.1 eV per atom above the lowest, with another gap and another ranking of the magnetic orders.", "The ground state's moments on uranium are the spins alone, without the orbital moments that spin–orbit coupling brings. The real moments on uranium, and their order, may be quite different, or they may vanish.", "r²SCAN puts the filled 5f levels of uranium too high and the empty ones too low, so the real gap may be much wider than r²SCAN's.", "With spin–orbit coupling a gap in r²SCAN+rVV10 is usually too narrow, so it needn't be nearer the real one than the gap without.", "r²SCAN+rVV10 can choose the wrong magnetic order, or give one to a crystal that really has none."], "caution": "The crystal's structure or ground state is in some doubt; see the notes after the results.", "structure": {"cell": {"a": 4.11, "b": 15.735, "c": 10.737}, "sites": [["Cs", "4c", 0, 0.259, 0.25], ["Cu", "4c", 0, 0.5358, 0.25], ["U", "4a", 0, 0, 0], ["Se", "4c", 0, 0.9456, 0.25], ["Se", "8f", 0, 0.3808, 0.5603]], "relaxed_in": "r²SCAN+rVV10", "starting_structure": "a measured one from the Crystallography Open Database"}, "values": {"mean_charges_e": {"Cs": 0.8, "Cu": 0.34, "U": 1.95, "Se": -1.03}, "mean_basin_volumes_Å3": {"Cs": 36.7, "Cu": 14.7, "U": 20.4, "Se": 33.9}}, "ground_state": {"method": "r²SCAN+rVV10", "program": "our DFT code", "energy_above_hull_meV_per_atom": 0, "magnetic_order": "ferromagnetic", "kind_of_order_is_decided_in_this_method": false}, "notes_on_the_results": {"notes": ["The remaining notes are on the crystal's structure and ground state.", "The magnetic order is undecided, since the lowest states are too close to rank with confidence."]}, "run_times": {"this_property": ["Our DFT code, r²SCAN+rVV10 single point with Bader charges (12 atoms, 120 k-points, spin-polarised): 3.2 min on 16 vCPUs (AMD EPYC)."]}}